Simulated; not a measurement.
{"series": "Guests put into the same voids of amorphous Ru₅₀Ti₅₀, in which only the guest changes", "guest": "Na", "host": "amorphous Ru₅₀Ti₅₀", "what": "One extra Na atom, put in turn into each cell's roomiest void and the roomiest that lies 4.5 Å or more from that, and the lowest way that was found out of the place in which it comes to rest. That can be the site of a host atom, which it has pushed away. These are single hops, often uphill or with neighbours moving too, and not a path across the film.", "method": "Plane-wave PAW DFT in our DFT code, in neutral cells at the host's own lattice, with a Gaussian smearing of 0.1 eV and no vibrational terms. r²SCAN relaxed the atoms to about 0.025 eV/Å, and ran climbing-image elastic bands to 0.06, at the one k-point (¼, ¼, ¼) and without the program's default test that a top has only one unstable direction. Its energies are single points with a search for lower electronic states, on a shifted 2×2×2 mesh, with a smooth cutoff centred on 510 eV, and are extrapolated to no smearing. PBEsol and RPBE have the same structures, scaled to the host's volume in that functional, with no relaxation or search of their own, so a very low barrier can come out negative. They start from r²SCAN's state, or for a foreign guest from V to Ni afresh, with a moment on it.", "search": "The learned potential PET-MAD-S 1.6 let the guest fall, up to six times, to any lower state that it found within 2 Å or behind a barrier under 0.3 eV. It then pulled it in up to 16 directions until it rested in a well 2 Å or more away, and relaxed up to six of those paths. r²SCAN ran up to four of the lowest. From r²SCAN's start, another learned potential then made bands to up to 32 points around the guest, and r²SCAN ran up to three of the lowest. Where r²SCAN met a lower start, both searches proposed again from there, for up to six rounds in all. r²SCAN's lowest band from the last start that moves the guest 1.8 Å or more is given, with any that ends in a well preferred.", "definitions": "The solution energy is the cell's with the guest, less the host's and that of an atom of the guest's element. Where the host relaxed to a lower state once the guest was taken out, that state is the reference (host_settled_by_eV). The barrier is the path's top over its start, and the top over the element is the sum of those two. Any settling of the glass along the path counts in its top and end. An element's reference is its crystal, relaxed in each functional: body-centred cubic Na. A rate is (kT/h) exp(−barrier/kT), with that prefactor assumed, for a guest that is already at the start. It ignores the hop back, and so is no rate of diffusion. Neighbours lie within 0.45 Å of the sum of the two covalent radii. Charges and volumes are Bader's, and are null where the program warned of unstable basins at or beside the guest, and for Be, whose charges proved erratic. Moments are Hirshfeld's, and in a host that is otherwise no magnet a small one on the cell alone may be an artefact. atoms_near lists those within 3.6 Å of the guest, by their x, y and z from it in Å. band is at the one k-point, and gives each image's distance of the guest from its start in Å, and its energy in eV. Of the other bands, an unfinished one was usually stopped as too high, so its top is no saddle, and one to no well ends under 0.05 eV below its top. band's_warnings are the program's own codes. estimated_change_at_a_relaxed_volume_eV comes from the pressures and the bulk modulus, and isn't included in any value.", "lab_check": "This missed its check. In 16 scored cases in glasses of metals alone, the main method's mean barrier was on average 48% from the measured activation energy of diffusion (Hahn et al., 1987; Dörner and Mehrer, 1991; Sharma et al., 1994; Faupel et al., 2003; Rigoni et al., 2024), and too low in all, where our mark was 20%. So these single hops' barriers and rates shouldn't be taken for those of long-range diffusion. Changes between guests in one glass were off by a mean of 0.18 eV, or 65% of their measured size, and 8 of the 8 over 0.3 eV had the right sign. Ag's mean barrier in CuZr was 32% over a doubtful measurement that we had set aside beforehand. No solution energy was checked.", "known_errors": "Sites differ, so in nitrides and carbides a case's mean solution energy has a standard error of about 0.24 eV (34% of its typical size), and its mean barrier one of 0.23 eV (18%). In other hosts those are 0.16 eV (26%) and 0.18 eV (16%). A missed path leaves a barrier too high, and a missed site leaves a solution energy too high and usually its barrier too low. A settling of the glass that no run exposed counts as binding, and leaves a solution energy too low. The later rounds of the search lowered the first round's top by over 0.1 eV in 161 of 791 voids. In 5% of hops the motion across the top is chiefly the host's, so the barrier of the guest's own step may differ. In 15 cases, a search twice as hard from another seed moved 90 solution energies by a mean of 0.24 eV (31% of their mean size): 22 down and 14 up by over 0.1 eV, and at worst by 2.0. It moved 88 barriers by a mean of 0.29 eV (22% of their mean size): 22 down and 24 up by over 0.1 eV, and at worst by 2.5. It moved those 15 cases' mean barriers by a mean of 0.16 eV (12% of their mean size). Going from the one k-point to the mesh moved 1309 barriers of voids and vacancies by a mean of 0.05 eV (5% of their mean size), and a 3×3×3 mesh then moved 16 voids' barriers by a mean of 0.02 eV (1% of their mean size). VASP's r²SCAN, on the same structures, differed from 23 barriers by a mean of 0.005 eV (0.5% of their mean size). The test of a top's order left 13 voids' barriers unchanged, 12 of them in metallic glasses. Three more, in trial cells of nitrides, gave no comparison, as the repeat found a lower start. No larger cell was tried.", "the_host": {"cells": "3 periodic cells with no surface, chosen from four or five for a low energy and no strong Bragg peak, though so small a cell can be partly ordered or demixed. Learned potentials quenched them from the melt (NEP89, under 1 GPa, at about 100 K/ps; PET-MAD-S 1.6 at about 100 and 2000 K/ps). The learned PET-MAD-S 1.6 annealed each briefly and kept whichever of 510 or more local disturbances, swaps of unlike atoms among them, lowered it, and r²SCAN relaxed it to about zero stress. Such a glass can still settle further, and a deposited film can be more porous, less pure or crystalline.", "atoms_in_a_cell": {"Ru": 50, "Ti": 50}, "in_r²SCAN_without_spin": {"density_g_cm3": 8.17, "one_cell's_rough_bulk_modulus_GPa": 200, "states_at_the_Fermi_level_per_eV_and_atom": 0.7, "mean_Bader_charges_e": {"Ru": -1.29, "Ti": 1.29}}}, "over_the_voids": {"solution_energy_eV": {"count": 5, "mean": {"r²SCAN": 2.68, "PBEsol": 2.67, "RPBE": 2.67}, "r²SCAN's_range": [1.54, 3.89], "r²SCAN's_standard_error": 0.47, "methods'_agreement_beyond_0.05_eV": {"on_each_member's_sign": {"agree": 5, "disagree": 0}, "on_each_pair's_order": {"agree": 9, "disagree": 0, "too_close_to_tell": 1}}}, "barrier_eV": {"count": 5, "mean": {"r²SCAN": 0.77, "PBEsol": 0.76, "RPBE": 0.69}, "r²SCAN's_range": [0.63, 1.01], "r²SCAN's_standard_error": 0.06, "methods'_agreement_beyond_0.05_eV": {"on_each_member's_sign": {"agree": 5, "disagree": 0}, "on_each_pair's_order": {"agree": 4, "disagree": 1, "too_close_to_tell": 5}}}, "top_over_the_element_eV": {"count": 5, "mean": {"r²SCAN": 3.45, "PBEsol": 3.43, "RPBE": 3.36}, "r²SCAN's_range": [2.39, 4.52], "r²SCAN's_standard_error": 0.43, "methods'_agreement_beyond_0.05_eV": {"on_each_member's_sign": {"agree": 5, "disagree": 0}, "on_each_pair's_order": {"agree": 9, "disagree": 1}}}}, "voids": [{"cell": 1, "barrier_eV": {"PBEsol": 0.81}, "end_over_start_eV": {"PBEsol": 0.37, "RPBE": 0.27}, "log10_of_the_hop's_rate_per_s": {"100 °C": {"r²SCAN": 2.7, "PBEsol": 2.0, "RPBE": 2.8, "spread": 0.8}, "400 °C": {"r²SCAN": 7.5, "PBEsol": 7.1, "RPBE": 7.6, "spread": 0.5}}, "in_r²SCAN": {"start's_distance_from_the_void_Å": 0.4, "at_the_start": {"neighbours": {"Ru": {"count": 6, "shortest_Å": 2.61, "mean_Å": 2.79}, "Ti": {"count": 8, "shortest_Å": 2.44, "mean_Å": 3.02}}, "charge_e": 0.69, "volume_Å³": 6.6, "moment_μB": 0.0, "cell's_moment_μB": 0.4, "atoms_near": "Ti 0.62 0.42 2.32; Ti -1.00 2.20 -0.61; Ru -1.82 -0.90 -1.64; Ru 2.48 -0.94 -0.05; Ti 1.05 -0.73 -2.35; Ru 0.24 -2.62 -0.61; Ti -1.74 -1.89 0.99; Ru 1.38 1.70 -1.85; Ru -1.46 1.70 1.86; Ru 1.13 2.69 0.76; Ti 1.12 -2.49 1.89; Ti -3.32 0.53 0.05; Ti 3.25 1.40 0.01"}, "host_atoms_displaced_over_1_Å_at_the_start": {}, "rise_in_the_cell's_pressure_on_insertion_GPa": 2.17, "estimated_change_at_a_relaxed_volume_eV": {"solution_energy": -0.11, "barrier": -0.05}, "at_the_top": {"neighbours": {"Ru": {"count": 6, "shortest_Å": 2.5, "mean_Å": 3.0}, "Ti": {"count": 6, "shortest_Å": 2.33, "mean_Å": 2.81}}, "charge_e": 0.69, "volume_Å³": 6.9, "moment_μB": 0.0, "atoms_near": "Ti 0.14 -2.31 -0.25; Ru 0.17 2.44 0.52; Ti -1.90 1.33 -1.26; Ti 2.46 0.92 0.49; Ti -1.38 -0.07 2.31; Ru -0.03 -0.20 -2.81; Ti 0.83 2.14 -1.93; Ru -2.93 -0.62 0.29; Ru 1.11 -1.34 2.46; Ru -2.39 1.86 1.37; Ru 1.94 -2.03 -1.80; Ti 2.76 -2.02 0.78"}, "moving_most_across_the_top": "the guest", "at_the_end": {"neighbours": {"Ru": {"count": 5, "shortest_Å": 2.5, "mean_Å": 2.93}, "Ti": {"count": 7, "shortest_Å": 2.54, "mean_Å": 2.92}}, "charge_e": 0.68, "volume_Å³": 7.2, "moment_μB": 0.0}, "jump_Å": 2.68, "neighbours_left_behind": 8, "other_atoms_that_moved_over_1_Å": ["Ti 1.6", "Ru 1.2"], "band": [[0.0, 0.0], [0.4, 0.24], [0.9, 0.49], [1.4, 0.45], [1.8, 0.46], [1.9, 0.65], [2.1], [2.3, 0.8], [2.7, 0.49], [2.7, 0.45]], "other_bands'_tops_eV": ["0.86", "0.88", "0.88", "0.98", "0.98"], "proposed_paths_that_gave_no_band": 1, "moved_with_spin": false, "rise_in_the_cell's_pressure_from_start_to_top_GPa": 0.42}}, {"cell": 1, "took_the_site_of_a_host_atom": "Ti", "solution_energy_eV": {"r²SCAN": 3.89, "PBEsol": 3.97, "RPBE": 3.87}, "barrier_eV": {"r²SCAN": 0.63, "PBEsol": 0.55, "RPBE": 0.51}, "top_over_the_element_eV": {"r²SCAN": 4.52, "PBEsol": 4.52, "RPBE": 4.38}, "end_over_start_eV": {"r²SCAN": -0.08, "PBEsol": -0.09, "RPBE": -0.15}, "log10_of_the_hop's_rate_per_s": {"100 °C": {"r²SCAN": 4.4, "PBEsol": 5.4, "RPBE": 6.0, "spread": 1.6}, "400 °C": {"r²SCAN": 8.4, "PBEsol": 9.0, "RPBE": 9.3, "spread": 0.9}}, "in_r²SCAN": {"start's_distance_from_the_void_Å": 1.7, "at_the_start": {"neighbours": {"Ru": {"count": 5, "shortest_Å": 2.6, "mean_Å": 2.95}, "Ti": {"count": 8, "shortest_Å": 2.53, "mean_Å": 2.93}}, "charge_e": 0.69, "volume_Å³": 7.1, "moment_μB": 0.0, "atoms_near": "Ti -1.43 -1.45 -1.50; Ru -1.16 2.25 0.58; Ti 1.48 1.95 0.95; Ti 0.61 -2.17 1.55; Ti 2.61 -0.65 -0.59; Ti -0.36 1.38 -2.54; Ru 1.12 -1.51 -2.34; Ru -2.55 0.58 -1.50; Ti -2.58 0.33 1.60; Ru -1.78 -2.36 0.78; Ru 2.24 -0.43 2.11; Ti -0.08 0.27 3.12"}, "host_atoms_displaced_over_1_Å_at_the_start": {"Ti": 1}, "rise_in_the_cell's_pressure_on_insertion_GPa": 2.67, "estimated_change_at_a_relaxed_volume_eV": {"solution_energy": -0.16, "barrier": 0.0}, "at_the_top": {"neighbours": {"Ru": {"count": 6, "shortest_Å": 2.64, "mean_Å": 2.94}, "Ti": {"count": 7, "shortest_Å": 2.45, "mean_Å": 2.91}}, "charge_e": 0.69, "volume_Å³": 6.8, "moment_μB": 0.0}, "moving_most_across_the_top": "Ru, 4.2 Å from the guest", "at_the_end": {"neighbours": {"Ru": {"count": 6, "shortest_Å": 2.59, "mean_Å": 2.94}, "Ti": {"count": 9, "shortest_Å": 2.42, "mean_Å": 3.14}}, "charge_e": 0.7, "volume_Å³": 6.9, "moment_μB": 0.0}, "jump_Å": 2.5, "neighbours_left_behind": 6, "other_atoms_that_moved_over_1_Å": ["Ti 2.0", "Ti 2.0", "Ru 1.3"], "band": [[0.0, 0.0], [0.1, 0.03], [0.4, 0.21], [0.7, 0.44], [1.0, 0.64], [1.2, 0.67], [1.4, 0.61], [1.6, 0.45], [1.8, 0.38], [2.1, 0.2], [2.5, 0.05]], "other_bands'_tops_eV": ["0.67", "0.85 (unfinished)", "0.85 (unfinished)", "1.08 (unfinished)", "1.09 (unfinished)"], "moved_with_spin": false, "rise_in_the_cell's_pressure_from_start_to_top_GPa": 0.03}}, {"cell": 2, "solution_energy_eV": {"r²SCAN": 1.65, "PBEsol": 1.55, "RPBE": 1.62}, "barrier_eV": {"r²SCAN": 0.73, "PBEsol": 0.79, "RPBE": 0.78}, "top_over_the_element_eV": {"r²SCAN": 2.39, "PBEsol": 2.34, "RPBE": 2.4}, "end_over_start_eV": {"r²SCAN": 0.51, "PBEsol": 0.67, "RPBE": 0.52}, "log10_of_the_hop's_rate_per_s": {"100 °C": {"r²SCAN": 3.0, "PBEsol": 2.2, "RPBE": 2.4, "spread": 0.8}, "400 °C": {"r²SCAN": 7.7, "PBEsol": 7.2, "RPBE": 7.3, "spread": 0.5}}, "in_r²SCAN": {"start's_distance_from_the_void_Å": 1.0, "at_the_start": {"neighbours": {"Ru": {"count": 6, "shortest_Å": 2.61, "mean_Å": 2.77}, "Ti": {"count": 7, "shortest_Å": 2.58, "mean_Å": 3.1}}, "charge_e": 0.7, "volume_Å³": 7.0, "moment_μB": 0.0}, "host_atoms_displaced_over_1_Å_at_the_start": {"Ru": 1}, "rise_in_the_cell's_pressure_on_insertion_GPa": 1.91, "estimated_change_at_a_relaxed_volume_eV": {"solution_energy": -0.09, "barrier": 0.03}, "at_the_top": {"neighbours": {"Ru": {"count": 8, "shortest_Å": 2.56, "mean_Å": 2.92}, "Ti": {"count": 5, "shortest_Å": 2.45, "mean_Å": 2.91}}, "charge_e": 0.71, "volume_Å³": 6.8, "moment_μB": 0.0, "atoms_near": "Ti 0.04 -1.35 2.05; Ru 1.07 2.22 -0.71; Ru -0.43 1.07 -2.32; Ti -1.45 -1.50 -1.55; Ru -0.60 1.85 1.96; Ru 2.23 1.07 1.43; Ru 0.18 -2.88 0.12; Ti 2.83 -0.09 -0.68; Ti -2.56 0.07 1.63; Ru 0.96 -1.56 -2.47; Ru -2.79 1.39 -0.41; Ru 2.50 -1.89 1.48; Ti -1.05 3.38 -0.05"}, "moving_most_across_the_top": "the guest", "at_the_end": {"neighbours": {"Ru": {"count": 8, "shortest_Å": 2.75, "mean_Å": 3.0}, "Ti": {"count": 6, "shortest_Å": 2.8, "mean_Å": 3.04}}, "charge_e": 0.73, "volume_Å³": 7.3, "moment_μB": 0.0}, "jump_Å": 2.25, "neighbours_left_behind": 5, "other_atoms_that_moved_over_1_Å": ["Ti 1.8", "Ru 1.4", "Ru 1.2", "Ti 1.1", "Ru 1.1", "Ti 1.1", "Ru 1.0"], "band": [[0.0, 0.0], [0.0, 0.05], [0.3, 0.23], [1.1, 0.56], [1.9], [2.2, 0.72], [2.2, 0.63]], "other_bands'_tops_eV": ["1.29 (to no well)", "1.29 (to no well)", "2.26 (unfinished)", "2.47 (unfinished)"], "moved_with_spin": false, "rise_in_the_cell's_pressure_from_start_to_top_GPa": -0.32}}, {"cell": 2, "no_barrier": "The cell has largely crystallised around this guest, so this place gives no value."}, {"cell": 3, "solution_energy_eV": {"r²SCAN": 1.54, "PBEsol": 1.55, "RPBE": 1.62}, "barrier_eV": {"r²SCAN": 1.01, "PBEsol": 0.83, "RPBE": 0.71}, "top_over_the_element_eV": {"r²SCAN": 2.55, "PBEsol": 2.38, "RPBE": 2.33}, "end_over_start_eV": {"r²SCAN": 0.13, "PBEsol": -0.01, "RPBE": -0.11}, "log10_of_the_hop's_rate_per_s": {"100 °C": {"r²SCAN": -0.7, "PBEsol": 1.7, "RPBE": 3.3, "spread": 4.0}, "400 °C": {"r²SCAN": 5.6, "PBEsol": 7.0, "RPBE": 7.8, "spread": 2.2}}, "in_r²SCAN": {"start's_distance_from_the_void_Å": 1.5, "at_the_start": {"neighbours": {"Ru": {"count": 5, "shortest_Å": 2.58, "mean_Å": 3.11}, "Ti": {"count": 7, "shortest_Å": 2.67, "mean_Å": 2.96}}, "charge_e": 0.7, "volume_Å³": 7.7, "moment_μB": 0.0, "atoms_near": "Ru 0.00 -2.41 0.93; Ti 0.02 2.24 1.45; Ti 2.18 -0.32 -1.59; Ti -2.31 1.29 -0.95; Ru 1.52 2.26 -0.96; Ti -2.65 -0.68 1.09; Ru 0.19 0.45 -3.00; Ti 1.51 -1.03 2.49; Ti -1.57 -1.69 -2.08; Ti 3.00 1.17 0.99; Ru 3.28 -1.26 0.37; Ru -2.64 1.81 1.50"}, "host_atoms_displaced_over_1_Å_at_the_start": {"Ru": 1, "Ti": 4}, "rise_in_the_cell's_pressure_on_insertion_GPa": 1.97, "estimated_change_at_a_relaxed_volume_eV": {"solution_energy": -0.09, "barrier": -0.08}, "at_the_top": {"neighbours": {"Ru": {"count": 4, "shortest_Å": 2.67, "mean_Å": 2.88}, "Ti": {"count": 8, "shortest_Å": 2.8, "mean_Å": 3.06}}, "charge_e": 0.71, "volume_Å³": 7.7, "moment_μB": 0.0, "atoms_near": "Ru 1.16 -2.07 -1.22; Ru -1.11 -0.04 2.47; Ti 2.55 -0.87 0.79; Ti 0.93 2.63 -0.53; Ti -2.78 0.05 -0.70; Ru -1.74 2.37 -0.34; Ti -0.88 1.41 -2.63; Ti -0.77 2.33 1.93; Ti -0.64 -2.55 1.72; Ti -1.42 -2.57 -1.26; Ru 2.27 1.67 1.51; Ti 2.11 -0.02 -2.70"}, "moving_most_across_the_top": "Ru, 5.5 Å from the guest", "at_the_end": {"neighbours": {"Ru": {"count": 6, "shortest_Å": 2.9, "mean_Å": 3.08}, "Ti": {"count": 8, "shortest_Å": 2.88, "mean_Å": 3.08}}, "charge_e": 0.73, "volume_Å³": 7.8, "moment_μB": 0.0}, "jump_Å": 2.6, "neighbours_left_behind": 5, "other_atoms_that_moved_over_1_Å": ["Ti 2.0", "Ru 1.8", "Ru 1.6", "Ru 1.2", "Ti 1.1", "Ti 1.1"], "band": [[0.0, 0.0], [0.9, 0.21], [1.8, 0.4], [2.0, 0.94], [2.3, 0.6], [2.5, 0.34], [2.6, 0.2]], "other_bands'_tops_eV": ["2.14", "2.07 (unfinished)", "2.74 (unfinished)"], "moved_with_spin": false, "rise_in_the_cell's_pressure_from_start_to_top_GPa": 0.71}}, {"cell": 3, "took_the_site_of_a_host_atom": "Ti", "solution_energy_eV": {"r²SCAN": 2.94, "PBEsol": 2.89, "RPBE": 2.87}, "barrier_eV": {"r²SCAN": 0.73, "PBEsol": 0.81, "RPBE": 0.7}, "top_over_the_element_eV": {"r²SCAN": 3.67, "PBEsol": 3.7, "RPBE": 3.57}, "end_over_start_eV": {"r²SCAN": 0.62, "PBEsol": 0.77, "RPBE": 0.55}, "log10_of_the_hop's_rate_per_s": {"100 °C": {"r²SCAN": 3.0, "PBEsol": 2.0, "RPBE": 3.5, "spread": 1.5}, "400 °C": {"r²SCAN": 7.7, "PBEsol": 7.1, "RPBE": 7.9, "spread": 0.8}}, "host_settled_by_eV": {"r²SCAN": 0.29}, "in_r²SCAN": {"start's_distance_from_the_void_Å": 1.2, "at_the_start": {"neighbours": {"Ru": {"count": 8, "shortest_Å": 2.69, "mean_Å": 3.02}, "Ti": {"count": 6, "shortest_Å": 2.54, "mean_Å": 2.82}}, "charge_e": 0.7, "volume_Å³": 6.9, "moment_μB": 0.0, "atoms_near": "Ti 2.10 -0.29 -1.41; Ti -0.23 1.41 2.28; Ru -0.30 2.67 -0.19; Ru -2.55 0.86 0.48; Ti 0.29 -2.15 1.73; Ru 1.01 -2.49 -0.83; Ru 2.45 -0.54 1.28; Ti -2.36 -1.54 -0.25; Ti -1.94 1.16 -1.81; Ru 0.31 1.30 -2.60; Ru -1.75 -1.16 2.36; Ti -0.27 -1.35 -2.89; Ru 1.97 2.45 1.48; Ru 2.27 2.40 -1.21"}, "host_atoms_displaced_over_1_Å_at_the_start": {"Ru": 1, "Ti": 1}, "rise_in_the_cell's_pressure_on_insertion_GPa": 1.99, "estimated_change_at_a_relaxed_volume_eV": {"solution_energy": -0.08, "barrier": -0.09}, "at_the_top": {"neighbours": {"Ru": {"count": 5, "shortest_Å": 2.63, "mean_Å": 3.12}, "Ti": {"count": 8, "shortest_Å": 2.63, "mean_Å": 2.99}}, "charge_e": 0.69, "volume_Å³": 7.6, "moment_μB": 0.0, "atoms_near": "Ru 1.94 -1.41 -1.07; Ti 0.45 0.17 2.59; Ti -2.59 0.39 0.48; Ti 1.44 2.29 -0.15; Ti -0.22 0.41 -2.69; Ru -1.88 -2.03 0.57; Ru 0.71 -2.41 1.73; Ti -1.97 -1.78 -1.64; Ti 0.39 -3.09 -0.82; Ti 2.85 -1.10 1.38; Ti -1.60 2.81 -1.25; Ru -1.72 0.90 2.95; Ru 2.50 1.60 1.92"}, "moving_most_across_the_top": "Ru, 2.6 Å from the guest", "at_the_end": {"neighbours": {"Ru": {"count": 4, "shortest_Å": 2.59, "mean_Å": 3.02}, "Ti": {"count": 8, "shortest_Å": 2.7, "mean_Å": 3.0}}, "charge_e": 0.7, "volume_Å³": 7.8, "moment_μB": 0.0}, "jump_Å": 2.38, "neighbours_left_behind": 8, "other_atoms_that_moved_over_1_Å": ["Ru 1.9", "Ti 1.6"], "band": [[0.0, 0.0], [0.6, 0.17], [1.2, 0.34], [1.8, 0.64], [2.2, 0.73], [2.3, 0.65], [2.4, 0.6]], "other_bands'_tops_eV": ["1.07", "1.21", "1.30", "1.13 (to no well)", "1.29 (unfinished)"], "proposed_paths_that_gave_no_band": 1, "moved_with_spin": false, "rise_in_the_cell's_pressure_from_start_to_top_GPa": 0.85}}], "run_times": ["a search for paths on the learned potential PET-MAD-S 1.6 (101 atoms): 2,918 s on 16 vCPUs (Intel Xeon).", "r²SCAN relaxations and elastic bands in our DFT code, for a guest in a void, 12 runs (101 atoms): 39 to 141 s each on one H100.", "searches for saddles and their ends with a learned potential, and not DFT, 6 runs (101 atoms): 16 to 155 s each on one shared H100.", "searches for lower electronic states, and single points in r²SCAN, PBEsol and RPBE, in our DFT code, 9 runs (100 to 101 atoms): 38 to 270 s each on one H100.", "r²SCAN relaxation of an element's crystal in our DFT code (1 atoms): 8 s on 8 vCPUs (AMD EPYC).", "PBEsol relaxation of an element's crystal in our DFT code (1 atoms): 6 s on 8 vCPUs (AMD EPYC).", "RPBE relaxation of an element's crystal in our DFT code (1 atoms): 7 s on 8 vCPUs (AMD EPYC).", "searches for lower electronic states, and single points in r²SCAN, PBEsol and RPBE, in our DFT code, 2 runs (100 atoms): 41 to 43 s each on one H200."]}